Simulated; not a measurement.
{"formula": "Sr2CrUO6", "space_group": "P2_1/c", "property": "magnetic ordering temperature, exchange couplings and magnons", "method": {"name": "r²SCAN+U (U = 1 eV on Cr and 1 eV on uranium) fit to collinear orders' energies, with a classical Monte Carlo", "program": "The DFT code and UppASD 6.0.2", "known_error": "On oxides and fluorides with a U it was mostly too low, and came within a quarter of the measured ordering temperature for 7 of 9 in our first test but only 1 of 11 in a second, where it gave 0.1 to 2 times the measured one, and it was far too high for a ferromagnetic iodide."}, "notes": ["These values belong to the calculated collinear order, which may well not be the real one, and another order would have others.", "The couplings are from the energies of collinear orders, with the relaxed crystal held. 12 runs were made, in cells of up to 40 atoms. The k-meshes have 16 to 36 points.", "The Curie–Weiss temperature is much rougher than an ordering temperature, and can have the wrong sign where couplings compete.", "With a U the couplings and magnons may still be too strong. Classical spins order too low, which can hide that in the temperature.", "The remaining notes are on the crystal's structure and ground state.", "The ground state's moments on uranium are the spins alone, without the orbital moments that spin–orbit coupling brings. The real moments on uranium, and their order, may be quite different, or they may vanish.", "In our tests on oxides, the gap in r²SCAN with a U missed measured ones by 0.5 eV on average, and was about as often too wide as too narrow.", "With spin–orbit coupling a gap in r²SCAN+U is usually too narrow, so it needn't be nearer the real one than the gap without.", "r²SCAN+U can choose the wrong magnetic order, or give one to a crystal that really has none."], "caution": "Some of these results are doubtful; see the notes after them.", "structure": {"cell": {"a": 5.769, "b": 5.766, "c": 9.954, "beta": 125.16}, "sites": [["Sr", "4e", 0.2427, 0.0251, 0.7485], ["Cr", "2a", 0, 0, 0], ["U", "2d", 0.5, 0, 0.5], ["O", "4e", 0.1767, 0.228, 0.4655], ["O", "4e", 0.235, 0.7125, 0.4645], ["O", "4e", 0.3079, 0.012, 0.2414]], "relaxed_in": "r²SCAN+U (U = 1 eV on Cr and 1 eV on uranium)", "starting_structure": "a calculated one from the Alexandria database"}, "values": {"neel_temperature_K": null}, "ground_state": {"method": "r²SCAN+U", "program": "dft", "energy_above_hull_meV_per_atom": 0, "magnetic_order": "antiferromagnetic", "kind_of_order_is_decided_in_this_method": false}, "notes_on_the_results": {"notes": ["Because of the f moments of U, none of the figures below is given as a value.", "They are fitted to E = −Σ J e·e over pairs of unit vectors, so a positive J favours parallel spins. There are 7 couplings, out to 5.8 Å, which take in those of longer bonds. The fit has no separate term for 4 bonds within that reach, the shortest at 5.77 Å, so their couplings are either missing or taken in by others. The fit misses the energies by 0.00 meV per spin, where those energies span 2.6 meV per spin. The spins are Cr 3.0 and U 1.0 μB, by the orders' net moments. Spin–orbit coupling is left out, and the functional describes the f moments of U badly, so what follows may be far from the truth.", "The chief couplings in meV, each with the first atom's number of such neighbours and how their spins lie: Cr–U −0.15 (2 at 4.08 Å, opposed), −0.11 (2 at 4.08 Å, opposed), −0.10 (2 at 4.08 Å, parallel); Cr–Cr −1.06 (6 at 5.76 Å, 67% opposed); U–U −0.05 (2 at 5.76 Å, parallel), +0.02 (4 at 5.76 Å, opposed).", "All of one atom's couplings add up to: Cr +2.43, U +0.12 meV. In such a sum each counts as positive where it favours this order. In the model, parallel spins lie 2.6 meV per spin above this order, with the structure held.", "Cooled in UppASD, the model ends in a spiral or canted state, 0.21 meV per spin below this order. That gain is 25.0% of the cooled state's energy. In that state the Cr–Cr pairs at 5.76 Å that are parallel in this order have a mean cosine of −0.50, and the Cr–Cr pairs at 5.76 Å that are opposed in this order have a mean cosine of −0.50.", "In a classical Monte Carlo (UppASD) the cooled state orders at 2.7 K, against 12 K in mean field. That state isn't the collinear order that was calculated. In one direction the order has next to no stiffness, so the Monte Carlo's figure depends much on the shape of the sample that was simulated, and isn't given as a value. The Curie–Weiss temperature is −24 K for these classical spins.", "With the same couplings, quantum spins that all had one S would have mean-field and Curie–Weiss temperatures (S + 1)/S times as large as these classical ones. But the model's moments differ in size, and if the real spins do too, no such factor holds.", "The remaining notes are on the crystal's structure and ground state.", "Learned potentials relaxed some other structures of this formula and put them higher, and DFT didn't calculate them, so one may still be lower.", "The magnetic order is undecided, since the lowest states are too close to rank with confidence.", "The gap depends on the order: in r²SCAN+U and on the same k-points, another state, with a net moment of 1.0 μB per formula unit, has a gap that is 0.10 eV narrower."]}, "run_times": {"this_property": ["r²SCAN+U single point, 10 runs (spin-polarised): from 26 s (20 atoms, 36 k-points) to 1.8 min (40 atoms, 16 k-points) on 16 vCPUs, summing to 9.7 min.", "r²SCAN+U single point, 2 runs (20 atoms, 36 k-points, spin-polarised): 69 to 70 s each on 4 vCPUs (Intel Xeon).", "UppASD, classical Heisenberg Monte Carlo temperature scan with the model's ground state (4 spins and 24 couplings per cell, supercells of some thousands of spins): 74 s on 16 vCPUs (AMD EPYC).", "Together these used 3.1 vCPU-hours."]}}